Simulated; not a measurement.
{"formula": "TbCo2B2", "space_group": "I4/mmm", "property": "surface energy and work function", "of": {"face": "(0 0 1)", "terminations": ["B, with 2 Co at 0.89 Å beneath it as cut", "Tb, with B at 1.47 Å beneath it as cut"]}, "method": {"name": "r²SCAN on a slab", "program": "our DFT code", "known_error": "In our r²SCAN tests, work functions were 0.2 eV too low on average and up to 0.7 (37 faces of 16 crystals), and five elements' mean surface energies within 21% of measurement; compounds' are untested."}, "notes": ["The slab has no spin, so any moment that Co would take up at the face is left out.", "The surface stress is rough: in our test on one face of a metal, it went from 0.8 to 1.9 N/m with the mesh and the thickness.", "The cut breaks 32.0 Tb–B (2.90 Å) and 32.0 Tb–Co (2.95 Å) bonds per nm², for the two new faces together.", "The slab's two sides differ, so its energy and stress are their means, and any pair of numbers is in the order of the terminations.", "The slab is bare and stoichiometric. A learned potential (PET-OMat) chose its cut and starting positions, from which r²SCAN relaxed it, with its middle held. A reconstruction may have been missed, and no other thickness was tried.", "The remaining notes are on the crystal's structure and ground state.", "Tb is calculated as trivalent, with its 4f electrons held in the core, so their moment and levels are left out. Its PAW file is pslibrary's, regenerated with an added f projector that was set by agreement with VASP."], "caution": "Some of these results are doubtful; see the notes after them.", "values": {"mean_surface_energy_J_per_m2": 2.02, "work_function_eV": [5.47, 3.28], "mean_tensile_surface_stress_averaged_over_directions_N_per_m": -0.1, "outer_atoms_move_out_from_slab_middle_A": [{"B": -0.21}, {"Tb": -0.16}]}, "structure": {"cell": {"a": 3.534, "c": 9.434}, "sites": [["Tb", "2a", 0, 0, 0], ["Co", "4d", 0, 0.5, 0.25], ["B", "4e", 0, 0, 0.3445]], "relaxed_in": "r²SCAN", "starting_structure": "a calculated one from the Materials Project", "slab": {"atoms": 15, "thickness_A": 14.2, "surface_cell": {"a": 3.53, "b": 3.53, "gamma": 90.0}}}, "ground_state": {"method": "r²SCAN", "program": "our DFT code", "energy_above_hull_meV_per_atom": 0, "magnetic_order_without_4f_moments": "none"}, "notes_on_the_results": {"notes": ["Those differ slightly, which adds to the error of any difference between the runs, and can by itself fail a check.", "Another cut of this face gives 2.08 J/m².", "The remaining notes are on the crystal's structure and ground state.", "Learned potentials relaxed some other structures of this formula and put them higher, and DFT didn't calculate them, so one may still be lower."]}, "run_times": {"this_property": ["The learned potential PET-OMat, first guess at the structure, which DFT may not use (5 atoms): 11 s on 4 vCPUs (AMD EPYC).", "The learned potential PET-OMat, screening and relaxations of candidate slabs, 3 runs (at most 112 atoms): from 41 s (1 face) to 1.8 min (12 faces) on 16 vCPUs, summing to 3.2 min.", "Our DFT code, r²SCAN relaxation in a fixed cell, 4 runs (cell with vacuum): from 10 s (15 atoms, 121 k-points, 5 steps) to 1.9 min (25 atoms, 121 k-points, 6 steps) on 16 vCPUs, summing to 4.0 min.", "Our DFT code, r²SCAN single point, 4 runs: from 53 s (5 atoms, 5,120 k-points) to 97 s (5 atoms, 3,584 k-points) on 4 vCPUs (Intel Xeon), summing to 4.5 min.", "Our DFT code, r²SCAN single point, 3 runs: from 10 s (10 atoms, 1,694 k-points) to 2.6 min (30 atoms, 128 k-points, cell with vacuum) on 16 vCPUs, summing to 3.2 min.", "Our DFT code, r²SCAN single point (30 atoms, 121 k-points, cell with vacuum): 76 s on 16 vCPUs (Intel Xeon).", "Together these used 3.5 vCPU-hours.", "These runs were for 4 cuts of its faces together."]}}